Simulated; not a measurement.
{"formula": "BaTiSi3O9", "space_group": "P-6c2", "property": "the elastic constants, and the bulk, shear and Young's moduli, in a hybrid", "method": {"name": "small strains in a hybrid, starting from the crystal as relaxed in r²SCANh", "program": "dft", "run_in": "r²SCANh", "as_run": ["The DFT code strained the relaxed crystal in r²SCANh. Its stresses are corrected for a coarse k-mesh by runs of r²SCAN."], "in_general": "The crystal is strained slightly along each independent direction, in the hybrid that relaxed it and its own magnetic order. Each cell's atoms are relaxed on a coarse k-mesh, and r²SCAN's change of stress on a fine one corrects for that, except in a magnetic or correlated insulator, or where a strain nearly closes r²SCAN's gap. The moduli are Hill's means at 0 K. The DFT code relaxes the crystal and each strained cell's atoms, and gives the stresses. Our own scripts combine them and fit the constants."}, "notes": ["The DFT code strained the relaxed crystal in r²SCANh. Its stresses are corrected for a coarse k-mesh by runs of r²SCAN."], "structure": {"cell": {"a": 6.638, "c": 9.77}, "sites": [["Ba", "2a", 0, 0, 0], ["Ti", "2c", "1/3", "2/3", 0], ["Si", "6k", 0.4481, 0.0442, 0.25], ["O", "6k", 0.4126, 0.2721, 0.25], ["O", "12l", 0.0969, 0.4215, 0.113]], "relaxed_in": "r²SCANh", "starting_structure": "a measured one from the Crystallography Open Database"}, "values": {"bulk_modulus_in_GPa": 124, "shear_modulus_in_GPa": 63, "Young's_modulus_in_GPa": 162}, "notes_on_the_results": {"notes": ["Elastic constants in GPa (atoms relaxed under strains of about 1%, x along a and y in the plane of a and b): C₁₁ = 201, C₁₂ = 70.5, C₁₃ = 86.0, C₃₃ = 230, C₄₄ = 60.9.", "A polycrystal, by Hill's mean: bulk modulus 124 GPa, shear modulus 63.4 GPa, Young's modulus 162 GPa, Poisson's ratio 0.28.", "Held at r²SCANh's lattice and not its own, and with its atoms relaxed, r²SCAN gives a bulk modulus of 124 GPa and a shear modulus of 61.7 GPa."]}, "run_times": {"this_calculation": ["r²SCAN relaxation in a fixed cell for the elastic constants, 5 runs (28 atoms, 75 k-points): from 17 s (5 steps) to 72 s (6 steps) on 16 vCPUs (AMD EPYC), summing to 2.9 min.", "r²SCANh relaxation in a fixed cell for the elastic constants, 4 runs (28 atoms, 18 k-points): from 27 s to 2.1 min (both of those: 4 steps) on 16 vCPUs, summing to 3.6 min.", "r²SCAN single point for the elastic constants, 6 runs (28 atoms): from 9 s (18 k-points) to 14 s (75 k-points) on 4 vCPUs (AMD EPYC), summing to 69 s.", "r²SCAN single point for the elastic constants, 2 runs (28 atoms, 75 k-points): 16 to 19 s each on 16 vCPUs.", "Together these used 2.0 vCPU-hours."]}}